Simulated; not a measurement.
{"fragment": "H", "formula": "H", "covered_by": "Cl*, 10 in the cell, or 8.6 a nm²", "face": "Al₃Sc(111)", "about": "Part of a network of reactions for the thermal atomic layer deposition of Al3Sc on itself. The slab was cut from the crystal at rev-vdW-DF2's lattice (a = 4.094 Å), and is 7.3 Å thick, with its lowest 50% of atoms held and Al and Sc outermost. In rev-vdW-DF2 it had the lowest surface energy of 9 endings of 5 low-index faces that aren't polar, each in its smallest cell, at chemical potentials midway between those of the film's equilibria with its two neighbouring solids. In rev-vdW-DF2's tests of this slab with Cl, CO and an adatom, a finer k-mesh than the energies' moved an energy of adsorption by up to 0.03 eV (2.3%), a wider cell (where the site was the same) by 0.04 eV (2.8%), and more held layers by 0.11 eV (7.6%), where the percentages are of those energies' mean size.", "method": "Plane-wave PAW DFT in our DFT code. rev-vdW-DF2 made the structures and vibrations, from starts that learned potentials proposed, and r²SCAN+rVV10, optB88-vdW and RPBE are single points on those structures. optB88-vdW is close kin to rev-vdW-DF2, so their agreement shows little. RPBE has no dispersion, so it binds large fragments too weakly, to the slab and to each other. A star marks what is adsorbed. Energies are electronic, with no zero-point energy unless they say so. PET-MAD ran with D3 dispersion. The slab is Al48Sc16, with its lowest 32 atoms held, in a cell of 1.16 nm² by 22.5 Å, with a dipole correction. Its k-mesh is 2×2 shifted for structures and 3×3 shifted for energies, which are extrapolated from a Gaussian smearing of 0.2 eV. Each energy had a search for lower electronic states. rev-vdW-DF2's also tested for a magnet, and the other methods have spin only where it found one. In a bond or a structure the slab's atoms are marked (s) and the layer's (l), and z is from the slab's highest atom under the layer alone. Atoms count as bonded within 1.22 times the sum of their covalent radii plus 0.1 Å, and hollows of different stacking aren't told apart. Wavenumbers are with the slab held still, so by the reduced mass the stretch of a bond to one of its atoms is too low, by up to about half where that atom is much the lighter. The layer is held still too, so the stretch of a heavy atom's bond to one of its light atoms can be several times too low. The layer's copies are spectators, and whatever the equation names is added to them. Every structure has that same count, which stay whole on the slab but are arranged anew, and its energy is taken against the layer alone, as its own search arranged it, which needn't be the lowest way. What is added can squeeze the spectators into the rest of a small cell, which can cost more than on a wide face at this coverage. Only a metal atom that is added, bare or in a complex, may bond to spectators, and not if one of its ligands is their like. Any other bond to one counts as another species, and so as another step. Whether such a layer would form, or last at a process's temperature, isn't tested here.", "the_layer_alone_in_rev-vdW-DF2": {"copies_by_their_bonds": {"Cl to 1 Al and 1 Sc": 10}}, "known_errors": ["Against 9 binding energies of H, O and small molecules on Ru, Rh and Ir, derived from measurements, the mean absolute error was 0.33 eV (29% of the mean size) in rev-vdW-DF2, 0.49 (43%) in r²SCAN+rVV10, 0.33 (29%) in optB88-vdW and 0.29 (25%) in RPBE. In rev-vdW-DF2, all of them were too strong. RPBE's error is mostly that of NH₃ and two alkanes, which it binds too weakly or not at all. In rev-vdW-DF2, 7 differences between them of over 0.2 eV (0.61 on average) were 25% off, and 100% had the right sign. So rev-vdW-DF2 missed our pass mark (0.2 eV and 25%, with differences under 50% off and 85% right in sign). Trends between faces are barely tested. No measured case had a halogen, a precursor or a large ligand, or was on Mo or a compound.", "That check is of clean faces. Among spectators only two values were checked, water's binding among O on Ru and CO's barrier to burning among O on Rh (with 0.44 of a layer, against the measured 0.5), and the mean absolute error was 0.18 eV (20% of the mean size) in rev-vdW-DF2, 0.33 (37%) in r²SCAN+rVV10, 0.18 (21%) in optB88-vdW and 0.27 (30%) in RPBE. These are too few for a pass.", "A lower arrangement may exist. A fragment that is no step's reactant has seldom had such a start.", "Of 161 random states and tops on covered faces, a search twice as long from another seed found one lower by over 0.1 eV for 29 (18%), by 1.12 eV at most, and only a higher one for 25. It found one for 1 of the 2 that had none.", "In 14 random cases with no spin in the narrower cells, VASP's r²SCAN+rVV10 gave the saddles' heights over their two ends within 0.008 eV of this program's on average (1.0% of their mean size), and 0.04 eV at worst."], "search": "The learned potential PET-MAD relaxed 64 starts, and then 32 changes to the lowest. Some were set aside, as a spectator rose out of contact with the slab (6 starts). Another learned potential relaxed the lowest again. DFT relaxed 5 of the proposed structures.", "reaction": "0.5 H2(g) → H*", "its_energy_eV": {"covered": {"rev-vdW-DF2": -0.29, "r²SCAN+rVV10": -0.38, "optB88-vdW": -0.3, "RPBE": -0.12, "range": "0.26 eV, 95% of their mean size (0.09 eV without RPBE)", "signs": "agree"}, "clean": {"rev-vdW-DF2": -0.43, "r²SCAN+rVV10": -0.51, "optB88-vdW": -0.43, "RPBE": -0.3}}, "rise_from_the_clean_face_eV": {"rev-vdW-DF2": 0.14, "r²SCAN+rVV10": 0.12, "optB88-vdW": 0.14, "RPBE": 0.18, "range": "0.06 eV, 41% of their mean size (0.02 eV without RPBE)", "signs": "agree"}, "in_rev-vdW-DF2": {"bonded": "H to 1 Al and 1 Sc", "bonded_on_the_clean_face": "H to 2 Al and 1 Sc", "bonds_to_the_slab_Å": {"H1–Al(s)": [1.73], "H1–Sc(s)": [2.02]}, "bader_charge_e": -0.79, "work_function_eV": {"the_layer_alone": 5.18, "with_it": 5.18}, "wavenumbers_cm-1": "569 1064 1301", "to_the_nearest_spectators_Å": ["H1–Cl(l) 2.89", "H1–Cl(l) 2.92", "H1–Cl(l) 2.96"], "structure_Å": "H1 0.00 0.00 0.70; Sc(s) -1.50 -1.08 -0.11; Al(s) -0.07 1.35 -0.39; Cl(l) 2.41 -1.18 1.78; Cl(l) -2.69 0.21 1.82; Cl(l) -0.69 -2.68 1.76"}, "run_times": ["a search for a fragment's layers with the learned potential PET-MAD (80 atoms): 886 s on 16 vCPUs (AMD EPYC).", "anneals by molecular dynamics, and relaxations with a learned potential, and not DFT (74 atoms): 28 s on one shared H100.", "relaxations with a learned potential, and not DFT, 2 runs (74 to 75 atoms): 1 s each on one shared H100.", "rev-vdW-DF2 relaxation of a slab in our DFT code, 9 runs (74 to 75 atoms): 23 to 85 s each on 16 vCPUs (AMD EPYC, Intel Xeon).", "rev-vdW-DF2 single point on a slab in our DFT code, with a search for lower electronic states, 3 runs (74 to 75 atoms): 15 to 457 s each on 16 vCPUs (AMD EPYC, Intel Xeon).", "a search for a fragment's poses with the learned potential PET-MAD (65 atoms): 67 s on 16 vCPUs (AMD EPYC).", "a search for a fragment's poses among spectators with the learned potential PET-MAD (75 atoms): 242 s on 16 vCPUs (AMD EPYC).", "r²SCAN+rVV10 single point on a slab in our DFT code, with a search for lower electronic states, 2 runs (74 to 75 atoms): 82 to 171 s each on 16 vCPUs (AMD EPYC, Intel Xeon).", "optB88-vdW single point on a slab in our DFT code, with a search for lower electronic states, 2 runs (74 to 75 atoms): 40 to 60 s each on 16 vCPUs (AMD EPYC, Intel Xeon).", "RPBE single point on a slab in our DFT code, with a search for lower electronic states, 2 runs (74 to 75 atoms): 19 to 25 s each on 16 vCPUs (AMD EPYC).", "rev-vdW-DF2 force constants of an adsorbate by finite differences in our DFT code (75 atoms): 77 s on 16 vCPUs (AMD EPYC)."]}